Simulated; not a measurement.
{"subject": "A step of wet etching: the Si–C bond of SiF₃–CH₃, attacked in water by two HF, with 3 further water molecules", "context": "The cluster is a free molecule that stands for one site of a low-k organosilicate, with no lattice to hold it. The etchant is met in concentrated HF. Clusters and etchants are crossed systematically, so this needn't be a workable etch, and one step's rate isn't a film's etch rate.", "cluster_smiles": "F[Si:1](F)(F)[CH3:2]", "etchant_smiles": "[FH:3].F", "numbered_atoms": "1 is the centre, 2 leaves it, and 3 or an atom like it attacks. Protons on N, O, S and halogens are free to move, so the names are of the starting forms.", "total_charge": 0, "method": {"search": "A learned potential (OrbMol-v2), with a correction for the solvent that we fitted to DFT, searched at random for the complexes, intermediates and saddles, with protons passing directly or by way of the other molecules. It kept only paths on which the named etchant breaks the named bond, though a water may bind the centre too, and which leave the cluster's other bonds whole. So an attack by another of the molecules, on another bond or on a capping group may be faster. Most of that search ran on a quicker network that we taught to copy the potential, which then refined the lowest. All structures are closed shells, so no path by way of radicals, or of the solid's own electrons and holes, was searched.", "structures_and_vibrations": "B3LYP-D4 in PySCF, in a C-PCM continuum of water with SMD's radii (but at least 2 Å for metals), then converged the lowest candidates, followed each saddle downhill to both its ends by relaxations in short steps, and gave the vibrations, by differences of its forces. Its basis is def2-SVP on H to F, and def2-TZVP on heavier atoms without the main groups' f functions, with diffuse functions on N, chalcogens and halogens. Every structure, vibration and energy here is from DFT or beyond. ", "energies": "Final energies are single points by PySCF, in the def2-TZVPD basis with density fitting, in SMD's continuum of water at 25 °C, with SMD18's radii for Br and I and at least 2 Å for each metal. Elements past Kr have def2's scalar-relativistic core potentials, and there is no other relativity, no spin–orbit coupling and no counterpoise correction. The second continuum is C-PCM, with 1.2 times the van der Waals radii (1.32 Å for H, and at least 2.4 Å for metals) and no surface tensions. The values in a vacuum are on the same structures. There most ions with two or more negative charges don't bind their last electrons, which only the basis holds in. CCSD(T) is a composite estimate of its basis limit in a vacuum, with ωB97M-V's solvation energy added: Hartree–Fock in quadruple zeta, MP2's correlation extrapolated from triple and quadruple zeta (both by PySCF), and Psi4's DLPNO-CCSD(T) less its local MP2 in triple zeta, with its normal cut-offs, but for a tight one on pairs and looser ones on triples. The bases are jun-cc-pV(n+d)Z for H, B to F and Al to Cl, cc-pwCVnZ for the d block, and aug-cc-pwCVnZ less its highest diffuse shell for the heavier p block, with core potentials from Cu on. The d block's outer cores and the heavier p block's d shells are correlated, and other cores are frozen. On 14 small reactions of ours, the local approximation was 0.014 eV (0.6% of their mean size) from canonical CCSD(T) on average, and at most 0.04 eV (3%), and bound every complex a little too weakly.", "charges_and_bond_orders": "Charges, Wiberg's bond orders (both in intrinsic atomic orbitals) and frontier levels are ωB97M-V's in SMD. Atoms are numbered by their lines in that point's own structure, and angles are in degrees.", "free_energies": "A free energy adds to each method's energy the zero-point and thermal terms of a rigid rotor and harmonic oscillator, with Grimme's free-rotor entropy for soft modes, at 1 mol/L. Each state is the lowest arrangement that was found for it, with no symmetry number or entropy of conformers, so values are for one bond. Changes of conformer and of hydrogen bonds, the moves of protons away from an intermediate's centre or within the reactants' and products' complexes, and a metal's uptake of water are all taken to be fast.", "barriers_and_rates": "The barrier is the largest rise in free energy along the path, from the separate reactants, their complex, or any intermediate that is reached before that rise's top. B3LYP-D4, with estimated thermal terms, judges which minima off the path are so reached. But where such a minimum seemed deep enough to raise the barrier, and its way in lay within about 30 kJ/mol of that top, ωB97M-V at 25 °C settles it for all methods. Every method's barrier is along the path that is lowest by ωB97M-V, which needn't be its own lowest. Rates are Eyring's, with no tunnelling or recrossing. The continuum is that of pure water at 25 °C at every temperature, which is a rough stand-in for a hot or concentrated bath, and its own entropy is counted in the energy. Bringing molecules together costs a gas's entropy here, so a barrier from the separate reactants probably grows too fast with temperature, by roughly 15 kJ/mol in 100 K, and these rates give no reliable activation energy."}, "known_errors": "These calculations missed their check against measurements, in every method. On 31 measured rates of molecules in water, ωB97M-V's barriers are 13 kJ/mol (17%) off on average, which is over a hundredfold in rate. It orders 49 of 53 clearly different pairs of molecules' rates rightly, but its differences are about as far off as the measured ones are large. Against 19 etch rates of Si, Ge and their compounds, each taken as one site's barrier, it's 27 kJ/mol (30%) off, and orders only 16 of 21 clear pairs rightly, so it doesn't predict selectivities. Its 22 activation energies are 30 kJ/mol (51%) too low on average. No molecule tested an oxidation, fluoride's attack on Si, or any bond of Si or Ge but Si–O, and nothing tested HfO₂, ZrO₂, a low-k film or any III–V compound but AlN. In our own tests, three new searches in place of the one, with an earlier and less thorough way of following them up, moved 102 barriers by 4 kJ/mol (6%) on average, 13 of them by over 10, and by at most 26. Converging and vibrating the structures again in a triple-zeta basis on every atom moved 21 smaller cases' barriers by 1.2 kJ/mol (1.4%) on average, and by at most 4. The forces leave out the grid's response. Adding it, on a finer grid, moved 34 structures' free energies by 0.3 kJ/mol on average (0.4% of a typical barrier), and by at most 3.", "separate_reactants": {"about": "The zero of every level is the cluster alone at 1 mol/L, and the etchant together with its waters at 1 mol/L, each in the continuum. That leaves out the coming together of HF and HF from a dilute bath, whose free energy is +4 kJ/mol by ωB97M-V at 1 mol/L, from three waters round each.", "cluster": {"centre": "Si2", "centre's_charge": 2.04, "centre's_neighbours": [{"atoms": "Si2–C1", "group": "CH₃, which leaves", "length_ang": 1.815, "bond_order": 0.85, "charge": -0.97}, {"atoms": "Si2–F3", "group": "F", "length_ang": 1.599, "bond_order": 0.65, "charge": -0.57, "hydrogen_bonds_accepted": 0, "angle_from_the_leaving_atom": 113}, {"atoms": "Si2–F4", "group": "F", "length_ang": 1.599, "bond_order": 0.65, "charge": -0.57, "hydrogen_bonds_accepted": 0, "angle_from_the_leaving_atom": 113}, {"atoms": "Si2–F5", "group": "F", "length_ang": 1.599, "bond_order": 0.65, "charge": -0.57, "hydrogen_bonds_accepted": 0, "angle_from_the_leaving_atom": 113}], "highest_filled_eV": -12.514, "lowest_empty_eV": 0.85}, "etchant_with_its_waters": {"molecules": "2 HF + 3 H₂O", "highest_filled_eV": -11.835}}, "mechanism": "associative: the centre takes a new group, and the bond breaks afterwards", "lowest_path_found": [{"point": "the reactants' complex", "molecules": "SiCH₃F₃ + 2 HF + 3 H₂O", "free_energy_at_25_C_kJ_per_mol": {"ωB97M-V": 29.1, "PBE0-D3(BJ)": 29.9, "r²SCAN-D4": 26.0, "LC-ωPBE-D3(BJ)": 30.3, "CCSD(T)": 31.8, "ωB97M-V in C-PCM": 37.8}, "energy_without_thermal_terms_by_ωB97M-V_kJ_per_mol": -18.6, "centre": "Si2", "centre's_charge": 2.02, "centre's_neighbours": [{"atoms": "Si2–C5", "group": "CH₃, which leaves", "length_ang": 1.815, "bond_order": 0.85, "charge": -0.96}, {"atoms": "Si2–F1", "group": "F", "length_ang": 1.602, "bond_order": 0.65, "charge": -0.58, "hydrogen_bonds_accepted": 0, "angle_from_the_leaving_atom": 112}, {"atoms": "Si2–F3", "group": "F", "length_ang": 1.597, "bond_order": 0.65, "charge": -0.57, "hydrogen_bonds_accepted": 0, "angle_from_the_leaving_atom": 114}, {"atoms": "Si2–F4", "group": "F", "length_ang": 1.599, "bond_order": 0.65, "charge": -0.57, "hydrogen_bonds_accepted": 0, "angle_from_the_leaving_atom": 114}]}, {"point": "saddle 1", "what": "Between the two ends of its descents, Si2–F6 forms and H16 moves from F6 to O8.", "unstable_mode_per_cm": "137i", "that_mode_mostly_changes": ["Si2–F6"], "free_energy_at_25_C_kJ_per_mol": {"ωB97M-V": 44.8, "PBE0-D3(BJ)": 47.5, "r²SCAN-D4": 38.8, "LC-ωPBE-D3(BJ)": 47.3, "CCSD(T)": 55.0, "ωB97M-V in C-PCM": 56.1}, "energy_without_thermal_terms_by_ωB97M-V_kJ_per_mol": -9.0, "centre": "Si2", "centre's_charge": 1.98, "centre's_neighbours": [{"atoms": "Si2–C5", "group": "CH₃, which leaves", "length_ang": 1.834, "bond_order": 0.83, "charge": -0.94}, {"atoms": "Si2–F1", "group": "F", "length_ang": 1.636, "bond_order": 0.59, "charge": -0.61, "hydrogen_bonds_accepted": 0, "angle_from_the_leaving_atom": 104}, {"atoms": "Si2–F3", "group": "F", "length_ang": 1.609, "bond_order": 0.64, "charge": -0.58, "hydrogen_bonds_accepted": 0, "angle_from_the_leaving_atom": 120}, {"atoms": "Si2–F4", "group": "F", "length_ang": 1.609, "bond_order": 0.64, "charge": -0.58, "hydrogen_bonds_accepted": 0, "angle_from_the_leaving_atom": 120}, {"atoms": "Si2–F6", "group": "F", "length_ang": 2.303, "bond_order": 0.17, "charge": -0.6, "hydrogen_bonds_accepted": 2, "angle_from_the_leaving_atom": 83}], "other_changing_bonds": [{"atoms": "F6–H16", "length_ang": 1.315, "bond_order": 0.27}, {"atoms": "O8–H16", "length_ang": 1.079, "bond_order": 0.56}], "other_imaginary_modes_counted_as_real_per_cm": ["13i"]}, {"point": "intermediate 1", "what": "an adduct", "molecules": "SiCH₃F₄⁻ + HF + H₃O⁺ + 2 H₂O", "free_energy_at_25_C_kJ_per_mol": {"ωB97M-V": 35.4, "PBE0-D3(BJ)": 40.4, "r²SCAN-D4": 30.4, "LC-ωPBE-D3(BJ)": 39.9, "CCSD(T)": 44.3, "ωB97M-V in C-PCM": 51.3}, "energy_without_thermal_terms_by_ωB97M-V_kJ_per_mol": -27.2, "centre": "Si2", "centre's_charge": 1.94, "centre's_neighbours": [{"atoms": "Si2–C5", "group": "CH₃, which leaves", "length_ang": 1.853, "bond_order": 0.8, "charge": -0.94}, {"atoms": "Si2–F1", "group": "F", "length_ang": 1.641, "bond_order": 0.61, "charge": -0.6, "hydrogen_bonds_accepted": 0, "angle_from_the_leaving_atom": 123}, {"atoms": "Si2–F3", "group": "F", "length_ang": 1.73, "bond_order": 0.49, "charge": -0.62, "hydrogen_bonds_accepted": 1, "angle_from_the_leaving_atom": 96}, {"atoms": "Si2–F4", "group": "F", "length_ang": 1.662, "bond_order": 0.57, "charge": -0.58, "hydrogen_bonds_accepted": 1, "angle_from_the_leaving_atom": 121}, {"atoms": "Si2–F6", "group": "F", "length_ang": 1.741, "bond_order": 0.47, "charge": -0.61, "hydrogen_bonds_accepted": 1, "angle_from_the_leaving_atom": 93}]}, {"point": "saddle 2", "what": "Between the two ends of its descents, Si2–F6 forms, Si2–C5 breaks and H14 moves from F6 to C5.", "unstable_mode_per_cm": "826i", "that_mode_mostly_changes": ["F6–H14", "C5–H14"], "free_energy_at_25_C_kJ_per_mol": {"ωB97M-V": 141.2, "PBE0-D3(BJ)": 141.7, "r²SCAN-D4": 123.0, "LC-ωPBE-D3(BJ)": 143.7, "CCSD(T)": 151.9, "ωB97M-V in C-PCM": 154.6}, "energy_without_thermal_terms_by_ωB97M-V_kJ_per_mol": 85.0, "centre": "Si2", "centre's_charge": 2.04, "centre's_neighbours": [{"atoms": "Si2–C5", "group": "CH₄, which leaves", "length_ang": 2.052, "bond_order": 0.42, "charge": -0.85}, {"atoms": "Si2–F1", "group": "F", "length_ang": 1.668, "bond_order": 0.54, "charge": -0.6, "hydrogen_bonds_accepted": 1, "angle_from_the_leaving_atom": 86}, {"atoms": "Si2–F3", "group": "F", "length_ang": 1.621, "bond_order": 0.62, "charge": -0.59, "hydrogen_bonds_accepted": 0, "angle_from_the_leaving_atom": 111}, {"atoms": "Si2–F4", "group": "F", "length_ang": 1.636, "bond_order": 0.6, "charge": -0.57, "hydrogen_bonds_accepted": 1, "angle_from_the_leaving_atom": 139}, {"atoms": "Si2–F6", "group": "F", "length_ang": 2.822, "bond_order": 0.04, "charge": -0.63, "hydrogen_bonds_accepted": 2, "angle_from_the_leaving_atom": 61}, {"atoms": "Si2–F7", "group": "F", "length_ang": 1.652, "bond_order": 0.56, "charge": -0.62, "hydrogen_bonds_accepted": 0, "angle_from_the_leaving_atom": 86}], "other_changing_bonds": [{"atoms": "C5–H14", "length_ang": 1.28, "bond_order": 0.51}, {"atoms": "F6–H14", "length_ang": 1.303, "bond_order": 0.26}]}, {"point": "the products' complex", "molecules": "SiF₅⁻ + CH₄ + H₃O⁺ + 2 H₂O", "free_energy_at_25_C_kJ_per_mol": {"ωB97M-V": -89.2, "PBE0-D3(BJ)": -75.9, "r²SCAN-D4": -94.1, "LC-ωPBE-D3(BJ)": -80.3, "CCSD(T)": -88.8, "ωB97M-V in C-PCM": -76.6}, "energy_without_thermal_terms_by_ωB97M-V_kJ_per_mol": -141.6, "centre": "Si2", "centre's_charge": 2.1, "centre's_neighbours": [{"atoms": "Si2–C5", "group": "CH₄, which leaves", "length_ang": 3.955, "bond_order": 0, "charge": -0.67}, {"atoms": "Si2–F1", "group": "F", "length_ang": 1.667, "bond_order": 0.55, "charge": -0.63, "hydrogen_bonds_accepted": 0}, {"atoms": "Si2–F3", "group": "F", "length_ang": 1.697, "bond_order": 0.51, "charge": -0.61, "hydrogen_bonds_accepted": 1}, {"atoms": "Si2–F4", "group": "F", "length_ang": 1.64, "bond_order": 0.58, "charge": -0.58, "hydrogen_bonds_accepted": 1}, {"atoms": "Si2–F6", "group": "F", "length_ang": 1.624, "bond_order": 0.61, "charge": -0.6, "hydrogen_bonds_accepted": 0}, {"atoms": "Si2–F7", "group": "F", "length_ang": 1.626, "bond_order": 0.61, "charge": -0.6, "hydrogen_bonds_accepted": 0}]}], "barrier": {"at_25_C_kJ_per_mol": {"ωB97M-V": 141.2, "PBE0-D3(BJ)": 141.7, "r²SCAN-D4": 123.0, "LC-ωPBE-D3(BJ)": 143.7, "CCSD(T)": 151.9, "ωB97M-V in C-PCM": 154.6}, "range_over_the_methods_kJ_per_mol": 31.6, "that_range_as_percent_of_ωB97M-V's_barrier": 22, "by_ωB97M-V_it_runs": "from the separate reactants to saddle 2", "its_parts_by_ωB97M-V_kJ_per_mol": {"energy_in_a_vacuum": 110.0, "the_continuum": -25.0, "zero_point_energy": 3.6, "thermal_enthalpy": -0.3, "minus_T_times_entropy": 52.8}, "the_same_rise_by_the_structures'_B3LYP-D4_kJ_per_mol": 155.7}, "rates": [{"celsius": 25, "barrier_by_ωB97M-V_kJ_per_mol": 141.2, "log10_of_the_rate_per_second_with_1_mol_per_L_of_etchant_with_its_parts_together": {"ωB97M-V": -11.9, "PBE0-D3(BJ)": -12.0, "r²SCAN-D4": -8.8, "LC-ωPBE-D3(BJ)": -12.4, "CCSD(T)": -13.8, "ωB97M-V in C-PCM": -14.3}}, {"celsius": 80, "barrier_by_ωB97M-V_kJ_per_mol": 151.3, "log10_of_the_rate_per_second_with_1_mol_per_L_of_etchant_with_its_parts_together": {"ωB97M-V": -9.5, "PBE0-D3(BJ)": -9.6, "r²SCAN-D4": -6.8, "LC-ωPBE-D3(BJ)": -9.9, "CCSD(T)": -11.1, "ωB97M-V in C-PCM": -11.5}}], "net_reaction": {"about": "That bond's reaction with the neutral reagent, between separate molecules in the continuum with no explicit water, each at 1 mol/L but for water, which is pure. Against eight measured equilibria, ωB97M-V's net reactions are 28 kJ/mol (109%) too favourable for the four in which HF replaces a borate's OH, and 6 (47%) off on average for the rest. Against the NBS tables (Wagman et al., J. Phys. Chem. Ref. Data 11, Suppl. 2, 1982), ωB97M-V in SMD hydrates a lone HF 14 kJ/mol (43%) too weakly, and a water 4 kJ/mol (16%) too strongly, which by itself makes the side with HF too high.", "smiles": "C[Si](F)(F)F + F >> C + F[Si](F)(F)F", "free_energy_at_25_C_kJ_per_mol": {"ωB97M-V": -93.1, "PBE0-D3(BJ)": -87.0, "r²SCAN-D4": -101.4, "LC-ωPBE-D3(BJ)": -85.7, "CCSD(T)": -99.3, "ωB97M-V in C-PCM": -100.1}, "energy_without_thermal_terms_by_ωB97M-V_kJ_per_mol": -92.0}, "other_saddles_or_held_points": {"about": "These are the structures' own B3LYP-D4 energies, with no thermal terms, above the reactants' complex. None is on the paths above.", "list": [{"between": ["intermediate 1", "an adduct"], "is_a_saddle": true, "energy_kJ_per_mol": 36.6, "changing_bonds_ang": ["Si–F 2.08", "F–H 1.14", "O–H 1.21"]}, {"between": ["the reactants' complex", "an adduct"], "is_a_saddle": true, "energy_kJ_per_mol": 51.5, "changing_bonds_ang": ["Si–F 2.15", "Si–O 1.94", "F–H 1.11", "O–H 1.25"]}, {"between": ["the products' complex", "an adduct"], "is_a_saddle": true, "energy_kJ_per_mol": 127.8, "changing_bonds_ang": ["Si–C 2.13", "C–H 1.39", "O–H 1.23"]}, {"between": ["the products' complex", "an adduct"], "is_a_saddle": true, "energy_kJ_per_mol": 141.2, "changing_bonds_ang": ["Si–C 2.10", "C–H 1.33", "F–H 1.03", "O–H 1.30", "O–H 1.38"]}]}, "starts_in_the_search": 8183, "series": ["Si–CH₃, with OH or F on the centre, in which what changes is the number of F groups on the centre", "SiF₃ bound to an organic group, in which what changes is the group that leaves", "SiF₃ bound to a bridging C, in which what changes is the group that leaves", "SiF₃–CH₃ with each etchant"], "structures_ang": {"the separate cluster": ["C -0.373 -0.771 -0.523", "Si 0.302 0.623 0.422", "F 0.434 0.323 1.987", "F 1.766 1.061 -0.048", "F -0.587 1.948 0.321", "H 0.281 -1.651 -0.417", "H -0.444 -0.506 -1.590", "H -1.378 -1.027 -0.152"], "the reactants' complex": ["F -2.403 -2.144 -1.555", "Si -1.801 -0.994 -0.617", "F -0.224 -1.056 -0.867", "F -2.029 -1.527 0.873", "C -2.545 0.628 -0.948", "F 2.615 0.828 -1.287", "F -0.291 1.038 1.602", "O 0.731 2.175 -0.592", "O 2.884 -1.261 0.479", "O 1.012 -0.828 2.315", "H -2.312 0.941 -1.978", "H -2.151 1.378 -0.247", "H -3.639 0.568 -0.835", "H 2.806 -0.553 -0.196", "H 0.328 1.773 0.217", "H 1.809 1.390 -1.009", "H 0.028 2.175 -1.261", "H 2.750 -2.090 -0.006", "H 1.704 -1.034 1.617", "H 0.453 -1.619 2.380", "H 0.274 0.211 1.914"], "saddle 1": ["F 3.653 -0.081 -1.415", "Si 2.052 0.224 -1.274", "F 1.573 -0.501 -2.627", "F 2.123 1.822 -1.448", "C 1.594 -0.489 0.353", "F -0.184 0.775 -1.325", "F -2.309 -1.789 0.877", "O -0.987 2.048 0.536", "O -1.650 -1.361 -1.391", "O -1.534 0.351 2.335", "H 2.463 -0.989 0.806", "H 0.777 -1.216 0.242", "H 1.247 0.306 1.029", "H -0.288 2.648 0.849", "H -0.743 0.107 2.843", "H -0.608 1.496 -0.310", "H -1.072 -0.546 -1.404", "H -1.100 -2.083 -1.734", "H -2.016 -1.623 -0.103", "H -1.803 -0.469 1.860", "H -1.187 1.368 1.300"], "intermediate 1": ["F -0.339 -1.421 0.553", "Si -0.647 -0.743 -0.909", "F 0.917 -1.275 -1.424", "F -0.109 0.816 -1.119", "C -1.591 -1.619 -2.242", "F -2.089 -0.056 -0.214", "F 0.388 1.498 2.684", "O 1.838 1.671 0.589", "O -1.900 1.301 2.065", "O 2.979 -0.504 0.171", "H -2.104 -0.875 -2.873", "H -2.374 -2.249 -1.790", "H -0.953 -2.244 -2.881", "H 1.314 1.608 1.451", "H -0.635 1.391 2.412", "H 1.162 1.649 -0.127", "H 2.391 0.769 0.459", "H -2.404 0.822 2.744", "H -2.005 0.782 1.228", "H 3.818 -0.414 -0.310", "H 2.344 -0.906 -0.466"], "saddle 2": ["F -0.089 -1.217 -0.791", "Si 1.414 -0.536 -1.034", "F 1.861 -1.655 -2.117", "F 0.738 0.732 -1.817", "C 1.821 -1.140 0.884", "F 0.808 1.209 1.099", "F 2.885 0.215 -0.998", "O -2.260 -1.134 0.981", "O -1.652 1.370 0.904", "O -1.865 1.847 -1.620", "H 1.056 -1.596 1.525", "H 2.181 -1.976 0.248", "H 2.718 -0.822 1.430", "H 1.300 0.028 0.850", "H -1.800 1.616 -0.079", "H -1.511 -1.437 0.434", "H -2.134 -1.555 1.846", "H -1.962 0.400 1.003", "H -0.628 1.340 1.025", "H -0.990 1.527 -1.909", "H -1.889 2.786 -1.865"], "the products' complex": ["F -0.479 -2.751 2.494", "Si -0.086 -1.140 2.324", "F 0.294 0.501 2.114", "F -1.322 -0.953 1.263", "C 0.433 -1.553 -1.574", "F -0.359 -0.867 3.902", "F 1.412 -1.533 1.829", "O 1.740 1.683 0.150", "O -0.059 2.095 -1.538", "O -2.118 0.996 -0.583", "H 0.292 -2.407 -0.896", "H -0.543 -1.234 -1.968", "H 1.088 -1.848 -2.407", "H 0.890 -0.721 -1.023", "H -0.219 3.054 -1.598", "H 0.721 1.931 -0.844", "H 1.294 1.220 0.893", "H 2.399 1.056 -0.190", "H -1.842 0.327 0.075", "H -0.926 1.644 -1.163", "H -2.610 0.502 -1.259"]}, "run_times": ["search by a learned potential (OrbMol-v2) plus a model of solvation, 3 runs (13 to 21 atoms): 159 to 1,512 s each on 16 vCPUs (AMD EPYC).", "convergence of saddles, with the descents to their ends, by B3LYP-D4 in C-PCM water, in PySCF, 6 runs (21 atoms): 374 to 442 s each on 8 vCPUs (AMD EPYC, Intel Xeon).", "relaxation of the lowest candidates by B3LYP-D4 in C-PCM water, in PySCF, 4 runs (21 atoms): 69 to 315 s each on 8 vCPUs (AMD EPYC, Intel Xeon).", "vibrations by B3LYP-D4 in C-PCM water, in PySCF, 5 runs (21 atoms): 270 to 534 s each on 16 vCPUs (AMD EPYC, Intel Xeon).", "def2-TZVPD single points in PySCF, in four functionals in SMD water, and in ωB97M-V also in C-PCM and a vacuum, 13 runs (2 to 21 atoms): 11 to 617 s each on 4 vCPUs (AMD EPYC, Intel Xeon).", "search by a learned potential (OrbMol-v2) plus a model of solvation, 4 runs (2 to 8 atoms): 11 to 22 s each on 4 vCPUs (AMD EPYC, Intel Xeon).", "relaxation of the lowest candidates by B3LYP-D4 in C-PCM water, in PySCF, 6 runs (2 to 13 atoms): 12 to 132 s each on 4 vCPUs (AMD EPYC, Intel Xeon).", "vibrations by B3LYP-D4 in C-PCM water, in PySCF, 6 runs (2 to 13 atoms): 7 to 180 s each on 4 vCPUs (AMD EPYC)."]}